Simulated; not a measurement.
{"formula": "Zn4SeS3", "space_group": "P-43m", "property": "surface energy and band edges", "of": {"face": "(1 0 0)", "terminations": ["half a plane of Zn, with 2 S at 1.33 Å beneath it as cut", "half a plane of Zn, with SeS at 1.40 Å beneath it as cut"]}, "method": {"name": "r²SCAN on a slab, with HSE06 for the band edges that are marked so", "program": "dft", "known_error": "In our tests on ten faces, ionisation energies were on average 0.4 eV off in HSE06 and 0.8 in r²SCAN, and up to 1.1 and 1.7 too low (MgO), and seven faces' affinities 0.3 and 0.4 eV off on average, and up to 0.9 and 1.2; the surface energy is untested."}, "notes": ["The cut leaves half of one plane on each side, and a face that ends in a whole plane can have very different values.", "The cut breaks 10.1 Zn–S (2.34 Å) and 3.4 Zn–Se (2.42 Å) bonds per nm², for the two new faces together.", "The slab's two sides differ, so its energy and stress are their means, and any pair of numbers is in the order of the terminations.", "The slab is bare and stoichiometric. A learned potential (PET-OMat) chose its cut and starting positions, from which r²SCAN relaxed it, with its middle held. A reconstruction may have been missed.", "The remaining notes are on the crystal's structure and ground state.", "The gap in r²SCAN is typically 20 to 30% too narrow, by our tests."], "caution": "Some of these results are doubtful; see the notes after them.", "structure": {"cell": {"a": 5.459}, "sites": [["Zn", "4e", 0.2563, 0.2563, 0.2563], ["Se", "1a", 0, 0, 0], ["S", "3c", 0, 0.5, 0.5]], "relaxed_in": "r²SCAN", "starting_structure": "an ordered model of a disordered alloy, made by putting other elements into a structure from the Materials Project or the Crystallography Open Database and relaxing it with the learned potential PET-OMat", "slab": {"atoms": 32, "thickness_A": 21.8, "surface_cell": {"a": 5.46, "b": 5.46, "gamma": 90.0}}}, "values": {"mean_surface_energy_J_per_m2": 0.72, "ionisation_energy_eV": [5.79, 5.75], "electron_affinity_eV": [3.39, 3.35], "ionisation_energy_hse06_eV": [6.17, 6.13], "electron_affinity_hse06_eV": [3.14, 3.1], "mean_tensile_surface_stress_averaged_over_directions_N_per_m": -0.3, "outer_atoms_move_out_from_slab_middle_A": [{"Zn": -1.08}, {"Zn": -1.14}]}, "ground_state": {"method": "r²SCAN", "program": "dft", "energy_above_hull_meV_per_atom": 8, "magnetic_order": "none"}, "notes_on_the_results": {"notes": ["Relaxing moves Zn atoms by up to 1.1 Å, so the values are of a face that has rearranged, and may no longer end as it was cut."]}, "run_times": {"this_property": ["The learned potential PET-OMat, first guess at the structure, which DFT may not use (8 atoms): 9 s on 4 vCPUs (AMD EPYC).", "The learned potential PET-OMat, screening and relaxations of candidate slabs, 4 runs (at most 128 atoms): from 38 s (1 face) to 2.2 min (9 faces) on 16 vCPUs, summing to 4.7 min.", "r²SCAN single point, 11 runs: from 11 s (32 atoms, 16 k-points, cell with vacuum) to 6.7 min (104 atoms, 28 k-points, cell with vacuum) on 16 vCPUs (AMD EPYC), summing to 23 min.", "r²SCAN single point, 9 runs: from 7 s (8 atoms, 80 k-points) to 87 s (8 atoms, 1,260 k-points) on 4 vCPUs (AMD EPYC), summing to 4.2 min.", "r²SCAN relaxation in a fixed cell, 4 runs (9 k-points, cell with vacuum, 4 steps): from 11 s (32 atoms) to 22 s (40 atoms) on 16 vCPUs (AMD EPYC), summing to 65 s.", "r²SCAN single point with band energies, 2 runs (cell with vacuum): 35 s (32 atoms, 16 k-points, bands at 24 k-points) and 37 s (40 atoms, 12 k-points, bands at 22 k-points) on 16 vCPUs (AMD EPYC).", "r²SCAN single point with band energies (8 atoms, 54 k-points, bands at 1 k-point): 7 s on 4 vCPUs (AMD EPYC).", "HSE06 single point with band energies (8 atoms, 54 k-points, bands at 1 k-point): 13 s on 16 vCPUs (AMD EPYC).", "HSE06 single point, 2 runs (24 atoms, cell with vacuum): 3.0 min (6 k-points) and 3.5 min (9 k-points) on 16 vCPUs (AMD EPYC).", "Together these used 10 vCPU-hours.", "These runs were for 5 cuts of its faces together."]}}